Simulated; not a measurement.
{"formula": "NbRh3", "space_group": "Pm-3m", "property": "relaxed structure and ground state", "method": {"name": "rev-vdW-DF2", "program": "VASP 6.6.1", "in_general": "The crystal is relaxed with density functional theory in VASP, a plane-wave PAW code, using rev-vdW-DF2, a nonlocal van der Waals functional, with spin. DFT starts from a learned potential's guess (PET-MAD or PET-OMat) where that lies near the starting structure, and from the starting structure too where the guess goes far. A few collinear magnetic orders are tried wherever a moment survives, and the relaxation keeps the starting symmetry unless such an order lowers it. All this is at 0 K, for perfectly ordered crystals, without zero-point energy, spin–orbit coupling or a Hubbard U. VASP gives the energies, forces and stresses, and our own optimiser moves the atoms and the cell, with the stress corrected for the finite cutoff."}, "values": {"volume_Å3_per_atom": 14.51, "density_g_per_cm3": 11.49, "formation_energy_eV_per_atom": -0.542, "band_gap_eV": 0.0, "magnetic_order": "none"}, "structure": {"cell": {"a": 3.872}, "sites": [["Nb", "1a", 0, 0, 0], ["Rh", "3c", 0, 0.5, 0.5]], "relaxed_in": "rev-vdW-DF2", "starting_structure": "a measured one from the Crystallography Open Database", "before_relaxation": {"space_group": "Pm-3m", "cell": {"a": 3.857}, "sites": [["Nb", "1a", 0, 0, 0], ["Rh", "3c", 0, 0.5, 0.5]]}}, "measured": ["Measured at an unlisted temperature: a = 3.857 Å (Transactions of the Metallurgical Society of AIME 230, 1250, 1964; COD 1539040). The relaxed volume is 1.2% larger."], "notes_on_the_results": {"notes": ["Relaxed NbRh₃: space group Pm-3m, 4 atoms in the primitive cell, 14.51 Å³ per atom, 11.49 g/cm³", "Neighbours: Nb has 12 Rh at 2.74 Å [cuboctahedron]. Rh has 4 Nb at 2.74 Å and 8 Rh at 2.74 Å [cuboctahedron]. The shortest Nb–Nb distance is 3.87 Å.", "Formation energy: −0.542 eV per atom, from bcc Nb (space group Im-3m) and fcc Rh (space group Fm-3m).", "Magnetism: no moments. No lower state came from starting with parallel spins.", "Band gap (rev-vdW-DF2): none, so it is a metal. The density of states at the Fermi level, averaged over about 0.1 eV, is 0.55 per eV per atom."]}, "run_times": {"this_calculation": ["VASP, rev-vdW-DF2 single point, 3 runs (4 atoms, light settings): from 20 s (5×5×5 k-mesh, spin-polarised) to 30 s (500 k-points, spin-polarised) on 16 vCPUs, summing to 79 s.", "The learned potential PET-OMat, finite-difference Hessian to precondition DFT's relaxation, 2 runs (4 atoms): 9 s each on 4 vCPUs (AMD EPYC).", "VASP, rev-vdW-DF2 relaxation, 2 runs (4 atoms, 3 steps): 59 s (500 k-points) and 90 s (2,048 k-points) on 16 vCPUs.", "VASP, rev-vdW-DF2 single point with band energies (4 atoms, 686 k-points, bands at 85 k-points): 41 s on 16 vCPUs (AMD EPYC).", "Together these used 73 vCPU-minutes."]}}